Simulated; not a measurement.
{"material": "K(110) on Hf-ended HfB₂(0001) (aluminium diboride structure)", "family": "metal films on borides", "design": {"metal": "K(110)", "substrate": "HfB2(0001):Hf"}, "interface": "K(110) on Hf-ended HfB₂(0001) (aluminium diboride structure)", "metal_structure": "bcc", "model": "A clean film on a clean face, at 0 K. It is strained to a common cell with at least six of its atoms to a layer, and never to a smaller one or a multiple of that, even where the two lattices match, so it usually meets the face at many different sites. The work of adhesion is the work to part them, or twice the metal's surface energy if that is less. The contact angle follows from it by the Young–Dupré equation.", "method": "r²SCAN+rVV10 with PAW at 450 eV, in the DFT code. The learned potential PET-MAD searched for the face's reconstruction and the film's placing, and DFT relaxed the lowest that it found, with the ceramic's lower half held and the film's outer layers rigid. There is no dipole correction. Each material's crystal and surface energy, and an insulator's band edges, were calculated once beforehand, and aren't among this design's timed runs.", "check_against_measurements": {"summary": "The work of adhesion was compared with published wetting, mostly read at second hand (Samsonov 1973, Passerone 2006 and 2007, and others). Nearly all is of liquid drops, whose works were divided by 0.78, the median ratio of the liquids' measured tensions to the calculated surface energies. On 18 pairs, changes were 1.21 J/m² off, against 1.36 for predicting none. All 18 were calculated to wet fully, though 13 were measured at over 90°, perhaps on oxidised faces. Each value is then twice the metal's surface energy, whatever the substrate. With one disputed pair, Cu on TiB₂, the method is no better than predicting no change. The height is unchecked. Those pairs are all on TiB₂, ZrB₂ and HfB₂, so the other borides are unchecked, as are films of Sb, Bi and compounds.", "properties": {"work of adhesion": {"bar": "missed, with an error in a change of 1.21 J/m² where at most 0.45 was allowed, and 55% of signs right where 80% were needed", "least_change_taken_as_resolved": "1.3 J/m²"}}}, "known_limit": "The work to part is the strained film's, while the metal's surface energy is the unstrained one. The contact angle, the cap on the work of adhesion and any interface energy therefore mix the two, and may be biased where the strain changes the film's area by over 5%, as it does in this cell. The size of that bias wasn't calculated.", "work_of_adhesion_J_per_m2": 0.26, "work_to_part_J_per_m2": 1.15, "work_to_part_before_sides_relax_J_per_m2": 1.16, "work_to_part_by_PET_MAD_J_per_m2": 1.36, "contact_angle_degrees": 0, "metal_surface_energy_J_per_m2": 0.13, "ceramic_surface_energy_mean_of_both_faces_J_per_m2": 4.41, "first_layer_above_highest_ceramic_atom_angstrom": 3.41, "first_layer_to_nearest_ceramic_atom": {"K–Hf": {"least_angstrom": 3.54, "mean_angstrom": 3.64}, "K–B": {"least_angstrom": 5.12, "mean_angstrom": 5.16}}, "in_the_top_angstrom_of_a_cell_of_the_bare_face": "1 Hf", "area_angstrom2": 110.5, "film_principal_strains": [-0.0043, -0.0696], "angle_as_laid_between_film_shortest_in_plane_bond_and_face_shortest_repeat_degrees": 12.2, "k_mesh": [3, 2, 1], "structure_relaxed_by_PET_MAD": {"cell_angstrom": [[6.265, 5.425, 0.0], [-10.963, 8.138, 0.0], [0.0, 0.0, 34.589]], "elements": ["Hf", "Hf", "Hf", "Hf", "Hf", "Hf", "Hf", "Hf", "Hf", "Hf", "Hf", "Hf", "Hf", "B", "B", "B", "B", "B", "B", "B", "B", "B", "B", "B", "B", "B", "B", "B", "B", "B", "B", "B", "B", "B", "B", "B", "B", "B", "B", "Hf", "Hf", "Hf", "Hf", "Hf", "Hf", "Hf", "Hf", "Hf", "Hf", "Hf", "Hf", "Hf", "B", "B", "B", "B", "B", "B", "B", "B", "B", "B", "B", "B", "B", "B", "B", "B", "B", "B", "B", "B", "B", "B", "B", "B", "B", "B", "Hf", "Hf", "Hf", "Hf", "Hf", "Hf", "Hf", "Hf", "Hf", "Hf", "Hf", "Hf", "Hf", "B", "B", "B", "B", "B", "B", "B", "B", "B", "B", "B", "B", "B", "B", "B", "B", "B", "B", "B", "B", "B", "B", "B", "B", "B", "B", "K", "K", "K", "K", "K", "K", "K", "K", "K", "K", "K", "K", "K", "K", "K", "K", "K", "K", "K", "K", "K", "K", "K", "K"], "positions_angstrom": [[-7.828, 8.14, 14.037], [-6.262, 10.857, 14.061], [-6.259, 5.429, 14.048], [-4.692, 8.139, 14.062], [-3.128, 10.855, 14.039], [-3.134, 5.425, 14.062], [-1.561, 8.146, 14.067], [-1.568, 2.713, 14.034], [0.001, 5.431, 14.061], [1.565, 8.143, 14.047], [-10.962, 8.142, 14.066], [1.567, 2.716, 14.066], [3.134, 5.428, 14.048], [-7.829, 6.333, 12.338], [-6.262, 9.047, 12.342], [-0.001, 9.045, 12.338], [-4.696, 6.334, 12.34], [-3.131, 9.044, 12.341], [-3.132, 3.621, 12.338], [-1.567, 6.334, 12.343], [4.7, 6.33, 12.339], [0.002, 3.62, 12.342], [1.564, 6.332, 12.339], [-4.699, 11.759, 12.342], [-9.398, 9.047, 12.343], [3.132, 3.619, 12.342], [-6.262, 7.237, 12.339], [-4.699, 9.948, 12.342], [-4.698, 4.524, 12.338], [-3.13, 7.236, 12.342], [-1.566, 9.948, 12.339], [-1.566, 4.525, 12.34], [-0.002, 7.236, 12.34], [0.002, 1.81, 12.341], [1.565, 4.522, 12.342], [3.13, 7.235, 12.338], [-9.399, 7.238, 12.34], [-7.831, 9.951, 12.343], [4.699, 4.523, 12.342], [-7.831, 8.141, 10.621], [-6.265, 10.854, 10.627], [-6.264, 5.428, 10.624], [-4.698, 8.141, 10.625], [-3.133, 10.854, 10.621], [-3.132, 5.429, 10.627], [-1.566, 8.14, 10.628], [-1.566, 2.715, 10.62], [-0.0, 5.428, 10.623], [1.566, 8.14, 10.624], [-0.0, 0.003, 10.627], [1.566, 2.715, 10.628], [3.132, 5.427, 10.624], [-7.831, 6.33, 8.891], [-6.265, 9.042, 8.891], [0.0, 9.042, 8.891], [-4.698, 6.33, 8.891], [-3.132, 9.042, 8.891], [-3.132, 3.617, 8.891], [-1.566, 6.33, 8.891], [4.698, 6.33, 8.891], [0.0, 3.617, 8.891], [1.566, 6.33, 8.891], [-4.698, 11.755, 8.891], [-9.397, 9.042, 8.891], [3.132, 3.617, 8.891], [-6.265, 7.234, 8.891], [-4.698, 9.947, 8.891], [-4.698, 4.521, 8.891], [-3.132, 7.234, 8.891], [-1.566, 9.947, 8.891], [-1.566, 4.521, 8.891], [0.0, 7.234, 8.891], [0.0, 1.808, 8.891], [1.566, 4.521, 8.891], [3.132, 7.234, 8.891], [-9.397, 7.234, 8.891], [-7.831, 9.947, 8.891], [4.698, 4.521, 8.891], [-7.831, 8.138, 7.114], [-6.265, 10.851, 7.114], [-6.265, 5.425, 7.114], [-4.698, 8.138, 7.114], [-3.132, 10.851, 7.114], [-3.132, 5.425, 7.114], [-1.566, 8.138, 7.114], [-1.566, 2.713, 7.114], [-0.0, 5.425, 7.114], [1.566, 8.138, 7.114], [0.0, 0.0, 7.114], [1.566, 2.713, 7.114], [3.132, 5.425, 7.114], [-7.83, 6.33, 5.5], [-6.264, 9.043, 5.5], [0.001, 9.043, 5.5], [-4.698, 6.33, 5.5], [-3.132, 9.043, 5.5], [-3.132, 3.617, 5.5], [-1.566, 6.33, 5.5], [4.699, 6.33, 5.5], [0.001, 3.617, 5.5], [1.567, 6.33, 5.5], [-4.698, 11.755, 5.5], [-9.396, 9.043, 5.5], [3.133, 3.617, 5.5], [-6.265, 7.233, 5.5], [-4.699, 9.946, 5.5], [-4.699, 4.521, 5.5], [-3.133, 7.233, 5.5], [-1.567, 9.946, 5.5], [-1.567, 4.521, 5.5], [-0.001, 7.233, 5.5], [-0.001, 1.808, 5.5], [1.566, 4.521, 5.5], [3.132, 7.233, 5.5], [-9.398, 7.233, 5.5], [-7.832, 9.946, 5.5], [4.698, 4.521, 5.5], [-5.773, 17.081, 17.438], [-0.5, 18.11, 17.475], [-9.596, 19.56, 17.473], [-4.206, 20.841, 17.475], [-13.309, 22.338, 17.464], [-7.959, 23.344, 17.47], [-3.214, 17.467, 21.48], [-4.488, 13.375, 21.54], [-6.861, 20.169, 21.473], [-8.118, 16.092, 21.502], [-10.536, 22.875, 21.484], [-11.813, 18.792, 21.52], [-5.648, 16.659, 25.34], [-0.689, 18.016, 25.34], [-9.303, 19.372, 25.34], [-4.343, 20.728, 25.34], [-12.957, 22.085, 25.34], [-7.998, 23.441, 25.34], [-3.169, 17.338, 29.089], [-4.474, 13.268, 29.089], [-6.823, 20.05, 29.089], [-8.128, 15.981, 29.089], [-10.478, 22.763, 29.089], [-11.783, 18.694, 29.089]]}, "structure_relaxed_by_DFT": {"cell_angstrom": [[6.265, 5.425, 0.0], [-10.963, 8.138, 0.0], [0.0, 0.0, 34.589]], "elements": ["Hf", "Hf", "Hf", "Hf", "Hf", "Hf", "Hf", "Hf", "Hf", "Hf", "Hf", "Hf", "Hf", "B", "B", "B", "B", "B", "B", "B", "B", "B", "B", "B", "B", "B", "B", "B", "B", "B", "B", "B", "B", "B", "B", "B", "B", "B", "B", "Hf", "Hf", "Hf", "Hf", "Hf", "Hf", "Hf", "Hf", "Hf", "Hf", "Hf", "Hf", "Hf", "B", "B", "B", "B", "B", "B", "B", "B", "B", "B", "B", "B", "B", "B", "B", "B", "B", "B", "B", "B", "B", "B", "B", "B", "B", "B", "Hf", "Hf", "Hf", "Hf", "Hf", "Hf", "Hf", "Hf", "Hf", "Hf", "Hf", "Hf", "Hf", "B", "B", "B", "B", "B", "B", "B", "B", "B", "B", "B", "B", "B", "B", "B", "B", "B", "B", "B", "B", "B", "B", "B", "B", "B", "B", "K", "K", "K", "K", "K", "K", "K", "K", "K", "K", "K", "K", "K", "K", "K", "K", "K", "K", "K", "K", "K", "K", "K", "K"], "positions_angstrom": [[-7.825, 8.131, 14.032], [-6.264, 10.846, 14.058], [-6.271, 5.419, 14.049], [-4.7, 8.136, 14.054], [-3.132, 10.861, 14.033], [-3.129, 5.421, 14.056], [-1.567, 8.139, 14.059], [-1.572, 2.703, 14.028], [-0.001, 5.423, 14.048], [1.57, 8.145, 14.045], [-10.964, 8.14, 14.062], [1.565, 2.714, 14.064], [3.125, 5.431, 14.042], [-7.83, 6.328, 12.367], [-6.263, 9.042, 12.373], [-0.001, 9.041, 12.373], [-4.697, 6.328, 12.374], [-3.132, 9.04, 12.373], [-3.133, 3.618, 12.368], [-1.566, 6.33, 12.375], [4.699, 6.326, 12.37], [0.001, 3.615, 12.372], [1.564, 6.329, 12.37], [-4.701, 11.756, 12.374], [-9.397, 9.043, 12.374], [3.132, 3.615, 12.376], [-6.263, 7.232, 12.37], [-4.699, 9.946, 12.373], [-4.699, 4.522, 12.372], [-3.133, 7.233, 12.376], [-1.567, 9.944, 12.371], [-1.567, 4.521, 12.37], [-0.002, 7.234, 12.373], [0.001, 1.806, 12.374], [1.565, 4.519, 12.374], [3.13, 7.233, 12.367], [-9.399, 7.236, 12.37], [-7.832, 9.948, 12.375], [4.697, 4.52, 12.375], [-7.83, 8.139, 10.641], [-6.265, 10.851, 10.642], [-6.264, 5.425, 10.641], [-4.698, 8.138, 10.642], [-3.133, 10.85, 10.641], [-3.132, 5.426, 10.641], [-1.567, 8.137, 10.642], [-1.566, 2.712, 10.64], [-0.0, 5.425, 10.642], [1.566, 8.138, 10.64], [-0.0, -0.0, 10.642], [1.566, 2.712, 10.642], [3.132, 5.424, 10.641], [-7.831, 6.33, 8.891], [-6.265, 9.042, 8.891], [0.0, 9.042, 8.891], [-4.698, 6.33, 8.891], [-3.132, 9.042, 8.891], [-3.132, 3.617, 8.891], [-1.566, 6.33, 8.891], [4.698, 6.33, 8.891], [0.0, 3.617, 8.891], [1.566, 6.33, 8.891], [-4.698, 11.755, 8.891], [-9.397, 9.042, 8.891], [3.132, 3.617, 8.891], [-6.265, 7.234, 8.891], [-4.698, 9.947, 8.891], [-4.698, 4.521, 8.891], [-3.132, 7.234, 8.891], [-1.566, 9.947, 8.891], [-1.566, 4.521, 8.891], [0.0, 7.234, 8.891], [0.0, 1.808, 8.891], [1.566, 4.521, 8.891], [3.132, 7.234, 8.891], [-9.397, 7.234, 8.891], [-7.831, 9.947, 8.891], [4.698, 4.521, 8.891], [-7.831, 8.138, 7.114], [-6.265, 10.851, 7.114], [-6.265, 5.425, 7.114], [-4.698, 8.138, 7.114], [-3.132, 10.851, 7.114], [-3.132, 5.425, 7.114], [-1.566, 8.138, 7.114], [-1.566, 2.713, 7.114], [0.0, 5.425, 7.114], [1.566, 8.138, 7.114], [0.0, 0.0, 7.114], [1.566, 2.713, 7.114], [3.132, 5.425, 7.114], [-7.83, 6.33, 5.5], [-6.264, 9.043, 5.5], [0.001, 9.043, 5.5], [-4.698, 6.33, 5.5], [-3.132, 9.043, 5.5], [-3.132, 3.617, 5.5], [-1.566, 6.33, 5.5], [4.699, 6.33, 5.5], [0.001, 3.617, 5.5], [1.567, 6.33, 5.5], [-4.698, 11.755, 5.5], [-9.396, 9.043, 5.5], [3.133, 3.617, 5.5], [-6.265, 7.233, 5.5], [-4.699, 9.946, 5.5], [-4.699, 4.521, 5.5], [-3.133, 7.233, 5.5], [-1.567, 9.946, 5.5], [-1.567, 4.521, 5.5], [-0.001, 7.233, 5.5], [-0.001, 1.808, 5.5], [1.566, 4.521, 5.5], [3.132, 7.233, 5.5], [-9.398, 7.233, 5.5], [-7.832, 9.946, 5.5], [4.698, 4.521, 5.5], [-5.813, 16.986, 17.467], [-0.558, 18.119, 17.48], [-9.581, 19.586, 17.48], [-4.204, 20.842, 17.476], [-13.228, 22.327, 17.486], [-7.924, 23.439, 17.48], [-3.206, 17.456, 21.47], [-4.497, 13.367, 21.541], [-6.872, 20.166, 21.456], [-8.141, 16.087, 21.517], [-10.531, 22.876, 21.462], [-11.808, 18.791, 21.533], [-5.65, 16.661, 25.37], [-0.69, 18.018, 25.37], [-9.304, 19.374, 25.37], [-4.345, 20.73, 25.37], [-12.959, 22.087, 25.37], [-7.999, 23.443, 25.37], [-3.17, 17.339, 29.119], [-4.475, 13.27, 29.119], [-6.824, 20.052, 29.119], [-8.13, 15.983, 29.119], [-10.479, 22.765, 29.119], [-11.784, 18.696, 29.119]]}, "work_of_adhesion_is_capped": "The calculated work to part is larger than the metal's own work of cohesion, so the work of adhesion is the latter. The work to part is the interface's, and a margin of under about 0.1 J/m² doesn't settle which would break first.", "run_times": ["search of a film's placings with PET-MAD (141 atoms): 72 s on 16 vCPUs (AMD EPYC).", "r²SCAN+rVV10 relaxation of a slab, 5 runs (24 to 141 atoms): 19 to 237 s each on 16 vCPUs (AMD EPYC)."]}